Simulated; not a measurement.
{"formula": "VRhSb", "space_group": "F-43m", "property": "magnetic ground state among collinear orders", "method": {"name": "r²SCAN", "program": "dft", "known_error": "On metals of V to Ni other than oxides and halides in our tests, it told rightly whether a magnet has a net moment or is an antiferromagnet in 82 of 96, made strong magnets' net moments 14% too large on average, and gave moments to 13 of 22 that have no magnetic order. Its competing phases and elements may have used any of our builds. Put on one zero, their energies agreed within 0.13 meV per atom in nine of ten, but about one magnetic run in fifty ended in another state."}, "notes": ["The moments are spins alone, and a site's is that within a sphere whose radius is about 0.4 of its atom's shortest bond.", "The values with spin–orbit coupling rest on a further run, with no atom moved and the spins started along c. All the others leave it out.", "Plain r²SCAN's moments in the antiferromagnetic metals that we tested were about right where the measured ones are large, but 1 to 2 μB too high where those are about 2 μB or less. Plain r²SCAN also gives moments, small or large, to many metals that have no magnetic order.", "r²SCAN's large moments on V made several metals' volumes over 5% too large in our tests."], "caution": "Some of these results are doubtful; see the notes after them.", "structure": {"cell": {"a": 6.067}, "sites": [["V", "4a", 0, 0, 0], ["Rh", "4c", 0.25, 0.25, 0.25], ["Sb", "4b", 0.5, 0.5, 0.5]], "relaxed_in": "r²SCAN", "starting_structure": "a calculated one from the Open Quantum Materials Database"}, "values": {"magnetic_order": "antiferromagnetic", "kind_of_order_is_decided_in_this_method": true, "net_moment_μB_per_formula_unit": 0.0, "site_moments_μB": {"V": [1.73, -1.73], "Sb": [0.03, -0.03]}, "with_spin_orbit": {"sizes_of_spin_moments_μB": {"V": 1.71}}, "without_it_on_the_same_k_points": {"sizes_of_spin_moments_μB": {"V": 1.71}}, "list_of_orders": [{"order": "the ground state's order (spins opposed in 2/3 of the V–V pairs at 4.27 Å and none at 6.05 Å)", "energy_meV_per_magnetic_atom": -76}, {"order": "spins opposed in 2/3 of the V–V pairs at 4.27 Å and 1/3 at 6.05 Å", "energy_meV_per_magnetic_atom": -39}, {"order": "parallel spins (1.2 μB on V)", "energy_meV_per_magnetic_atom": 0}, {"order": "spins opposed in half of the V–V pairs at 4.27 Å and all at 6.05 Å", "energy_meV_per_magnetic_atom": 34}]}, "ground_state": {"method": "r²SCAN", "program": "dft", "energy_above_hull_meV_per_atom": 3}, "notes_on_the_results": {"notes": ["By their coarse meshes of k-points, the list's energies can be several meV off.", "Spins are opposed in 2/3 of the V–V pairs at 4.29 Å and in none at 6.07 Å. The spins form alternating (100) layers, 3.0 Å apart.", "This is the lowest state found from six collinear starts. The list's distances and energies, per V, are from rougher runs with fewer k-points, on the structure relaxed from parallel spins. With the two compared states relaxed and with the full k-points, this state lies 79 meV per V below parallel spins. The list leaves out the state without moments, which lies at +304.", "In its magnetic order, a distortion strains the crystal by up to 0.9%, which is averaged out in the structure that is given."]}}